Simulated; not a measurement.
{"formula": "C8H8Cu3I3N6S", "space_group": "P-1", "property": "band gap", "method": {"name": "HSE06, without phonons or spin–orbit coupling, but for the values that name the coupling", "program": "dft", "known_error": "In our tests on 80 compounds of Cu or Ag, HSE06 missed the measured gap by 0.35 eV on average, and was usually too narrow."}, "notes": ["HSE06's band edges were sought on its k-mesh, at points where the ground state's bands lie at or near their edges, and where its own levels pointed to a narrower gap. So a place that symmetry doesn't fix is usually taken from those bands, and is only rough.", "The change that spin–orbit coupling makes to the gap is from HSE06 made self-consistent with it.", "Coordinates of k are in the reciprocal axes of the conventional cell.", "The remaining notes are on the crystal's structure and ground state.", "r²SCAN binds monovalent Cu in halides too weakly against divalent Cu and the metal, by 0.3 to 0.5 eV for each Cu atom in our tests against measurement. So it makes the real CuCl, CuBr and CuI unstable, and halides with less Cu too stable."], "values": {"band_gap_eV": 3.3, "gap_type": "indirect", "valence_top_at": "Γ", "conduction_bottom_at": "near k = (0.33, −0.29, 0.33)", "least_direct_gap_eV": 3.34, "least_direct_gap_at": "zone-boundary point k = (0, 0.5, −0.5)", "band_gap_with_spin_orbit_eV": 3.18, "least_direct_gap_with_spin_orbit_eV": 3.23}, "structure": {"cell": {"a": 7.045, "b": 10.716, "c": 12.272, "alpha": 113.8, "beta": 99.42, "gamma": 102.15}, "sites": [["Cu", "2i", 0.0947, 0.307, 0.06], ["Cu", "2i", 0.2617, 0.734, 0.0654], ["Cu", "2i", 0.3207, 0.4835, 0.9298], ["C", "2i", 0.1324, 0.2077, 0.5029], ["C", "2i", 0.1723, 0.6849, 0.4538], ["C", "2i", 0.2863, 0.1008, 0.1078], ["C", "2i", 0.3241, 0.8295, 0.4952], ["C", "2i", 0.3246, 0.3147, 0.2805], ["C", "2i", 0.388, 0.0609, 0.191], ["C", "2i", 0.447, 0.0286, 0.7133], ["C", "2i", 0.4601, 0.1623, 0.3148], ["N", "2i", 0.2098, 0.1332, 0.5273], ["N", "2i", 0.2272, 0.0204, 0.9856], ["N", "2i", 0.251, 0.2294, 0.1573], ["N", "2i", 0.4333, 0.8965, 0.6258], ["N", "2i", 0.4446, 0.94, 0.1751], ["N", "2i", 0.4322, 0.291, 0.3647], ["H", "2i", 0.0967, 0.6372, 0.3551], ["H", "2i", 0.1709, 0.0605, 0.93], ["H", "2i", 0.2455, 0.6124, 0.4723], ["H", "2i", 0.2519, 0.9038, 0.4798], ["H", "2i", 0.256, 0.9258, 0.9475], ["H", "2i", 0.2909, 0.4155, 0.3131], ["H", "2i", 0.3775, 0.0985, 0.6898], ["H", "2i", 0.4331, 0.813, 0.4408], ["S", "2i", 0.0207, 0.312, 0.4628], ["I", "2i", 0.0482, 0.2227, 0.8272], ["I", "2i", 0.1962, 0.6391, 0.8298], ["I", "2i", 0.3829, 0.5788, 0.1678]], "relaxed_in": "r²SCAN+rVV10", "starting_structure": "a measured one from the Crystallography Open Database"}, "ground_state": {"method": "r²SCAN+rVV10", "program": "dft", "energy_above_hull_meV_per_atom": 205, "band_gap_eV": 2.2, "band_gap_with_spin_orbit_eV": 2.12, "magnetic_order": "none"}, "run_times": {"this_property": ["HSE06 single point with band energies, 2 runs (58 atoms): 57 s (8 k-points, bands at 1 k-point) and 68 s (12 k-points, bands at 7 k-points) on 32 vCPUs (Intel Xeon).", "HSE06+SOC single point with band energies (58 atoms, 8 k-points, bands at 1 k-point): 9.3 min on 32 vCPUs (Intel Xeon).", "Together these used 6.1 vCPU-hours."]}}